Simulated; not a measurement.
{"material": "amorphous SiO₂/largely crystalline HfO₂ with an oxide layer of 50% Li and 50% Nb", "family": "dipole layers between amorphous silica and largely crystalline hafnia", "design": {"dopant": "Li", "codopant": "Nb", "share": 50}, "added_cations_1e14_per_cm2": {"Li": 3.63, "Nb": 3.63}, "method": "Learned potentials made this structure. NEP89 quenched the two films, and PET-MAD relaxed them, and then, with every mass set to 25 u, melted the middle of the stack at 5000 K, held it at 3200 K for 4.5 ps, cooled it to 1400 K in 9 ps and then to 100 K, and relaxed it. r²SCAN at 500 eV (PAW, Γ point, dipole correction) then relaxed it for up to 12 steps, towards 0.12 eV/Å. Atoms tagged 0 stayed where the potentials put them, and those tagged 2 moved as one body. The undoped stacks' and crystalline oxides' values were calculated beforehand in the DFT code, with the same PAW files. A threshold shift is the vacuum step of a blank, which is the same stack with a layer of HfO₂, less this stack's.", "check_against_measurements": "This method missed its check: for six elements, differences between mean shifts were 0.32 V off, where 0.25 was allowed and predicting no change gives 0.44. That supports a large change's direction, and not its size. The other quantities are unchecked. No measured shift was compared for Li. No measured shift was compared for Nb.", "limits": "There is no silicon channel, gate metal or fixed charge, and the layer was put at the interface by hand. The potentials have no explicit long-range electrostatics. PET-MAD's energies favour large dipoles more than r²SCAN's do, so it probably exaggerates differences between layers. The slab's free faces can set its gap. The melt's height is fixed by an assumed volume for each oxide, which the added thickness mostly repeats.", "note": "This is one small glass. Its step scatters from glass to glass by 0.6 to 1.2 V, depending on the layer, so only the mean of many is a prediction. A state's shares are as the DFT code divides it among the atoms, and another division would give other shares.", "zero_of_the_shifts": "The blank only adds HfO₂ to HfO₂, which should shift nothing, yet its vacuum step lies 0.26 ± 0.05 V from that of the stack with no layer, for an unknown cause. So the zero of these shifts is unsure by about that much, and those from the blank were mostly more negative than the measured ones.", "threshold_shift_of_all_cells_V": {"mean": -0.575, "standard_error": 0.079, "cells": 125, "mean_from_the_stack_with_no_layer": -0.315}, "r2SCAN": {"vacuum_step_hafnia_less_silica_eV": -2.268, "slab_gap_eV": 3.272, "highest_filled_state_shares": {"O": 0.95, "Si": 0.0, "Hf": 0.04, "Li": 0.0, "Nb": 0.0}, "lowest_empty_state_shares": {"O": 0.3, "Si": 0.01, "Hf": 0.06, "Li": 0.0, "Nb": 0.62}, "threshold_shift_V": 0.324, "largest_force_left_eV_per_angstrom": 0.091, "dopants": {"Li": {"effective_coordination_number": 2.95, "oxygen_bond_angstrom": 1.942, "share_of_its_oxygens_on_Si": 0.64, "share_of_its_oxygens_on_Hf": 0.36}, "Nb": {"effective_coordination_number": 5.07, "oxygen_bond_angstrom": 1.954, "share_of_its_oxygens_on_Si": 0.29, "share_of_its_oxygens_on_Hf": 0.67}}, "Si_O_Si_bridges": 45, "oxygens_on_one_Si": 7, "O_O_bonds": 0}, "structure_from_the_learned_potentials": {"cell_angstrom": [10.5, 10.5, 29.0], "elements": "O O O O O Si Si O Si Si Si Si O O O O O O Si O O O Si O Si Si O Si Si O O O O O O Si O O O O Si O O O O Si Si Si O O O Si Si Si O O O O O O O Si O O O Si O O Si Si O O Hf Hf O Hf Hf O Hf O O O O O Hf O O O O Hf O O Hf Hf Hf Hf Hf O Hf O O Hf Hf O O O O O O O O Hf O O Hf O Hf O O O O O Hf O O Hf O O O O O Hf O O O O Hf O Hf O O O Hf O Li O O O O Nb O Nb Nb O Li Nb O Li O O O O O Li", "tags": "11100010101011010011110001001100010111001110101101010011110111000111000021212112221112111112212111112221211122222222222121111112212221112112122211111111111111111111", "positions_angstrom": [[7.254, 0.361, 10.221], [1.078, 7.904, 9.789], [9.585, 9.179, 13.388], [3.056, 2.138, 5.52], [9.836, 2.84, 7.813], [6.588, 8.017, 8.77], [6.524, 7.826, 13.228], [6.633, 6.939, 7.566], [2.651, 8.219, 9.504], [5.746, 5.693, 7.078], [6.136, 3.753, 11.416], [9.728, 3.36, 6.258], [9.5, 9.766, 10.735], [3.551, 2.435, 14.016], [7.892, 8.933, 8.615], [2.364, 0.148, 11.206], [4.562, 0.267, 6.687], [6.863, 2.815, 7.753], [7.675, 6.413, 10.996], [2.284, 2.686, 11.695], [5.943, 0.996, 13.238], [6.626, 7.383, 10.239], [1.737, 2.535, 6.354], [1.404, 1.349, 7.43], [3.181, 6.99, 6.933], [0.294, 6.502, 10.1], [0.522, 5.616, 8.762], [4.098, 9.515, 7.554], [9.542, 10.334, 12.291], [3.71, 9.492, 13.204], [2.936, 9.624, 8.706], [5.341, 8.984, 8.443], [10.031, 4.957, 6.384], [0.231, 0.972, 12.372], [1.696, 6.51, 6.532], [1.367, 1.408, 11.298], [3.486, 8.359, 10.889], [2.292, 7.28, 13.428], [3.284, 7.019, 8.568], [5.412, 4.876, 8.439], [3.692, 9.834, 11.574], [0.63, 1.726, 9.893], [6.993, 4.982, 10.814], [1.871, 3.975, 7.122], [4.699, 3.963, 12.144], [6.883, 3.196, 6.158], [1.485, 5.924, 13.011], [3.294, 3.402, 12.753], [3.531, 8.483, 6.431], [0.183, 5.881, 14.014], [0.426, 2.668, 5.398], [3.727, 7.94, 13.749], [5.512, 3.273, 8.553], [0.095, 1.511, 8.385], [9.191, 6.572, 10.434], [7.661, 6.799, 12.605], [0.968, 5.932, 11.472], [2.19, 6.948, 19.362], [6.562, 4.777, 6.029], [5.005, 0.131, 11.167], [6.691, 9.138, 12.346], [8.526, 10.154, 9.47], [9.449, 0.382, 8.288], [4.343, 6.039, 6.353], [8.344, 2.953, 5.55], [6.588, 0.167, 11.768], [5.714, 2.871, 10.107], [5.025, 7.189, 13.104], [0.892, 5.282, 7.224], [4.426, 1.811, 6.311], [4.299, 2.592, 7.734], [5.72, 2.302, 5.463], [7.398, 1.779, 23.172], [0.479, 2.892, 19.295], [2.145, 0.635, 23.591], [0.455, 8.168, 19.45], [3.897, 1.786, 23.172], [5.688, 9.142, 19.972], [1.802, 0.207, 17.872], [2.142, 5.889, 23.599], [0.394, 3.039, 21.593], [9.145, 8.329, 23.541], [4.252, 7.148, 17.842], [9.181, 9.345, 19.923], [3.75, 2.676, 19.438], [5.649, 0.635, 23.595], [6.236, 5.925, 16.37], [4.618, 4.422, 18.821], [2.051, 1.505, 19.517], [8.968, 2.13, 16.846], [7.392, 3.58, 17.981], [0.392, 5.564, 21.785], [3.892, 7.039, 23.169], [2.757, 2.762, 15.886], [9.145, 9.697, 22.063], [2.762, 5.345, 18.128], [7.497, 8.237, 19.464], [9.073, 4.208, 20.002], [8.563, 5.376, 18.379], [9.445, 6.943, 19.203], [9.142, 5.887, 23.602], [0.394, 1.782, 23.172], [5.646, 9.7, 22.066], [5.565, 1.751, 19.731], [5.644, 5.891, 23.599], [4.612, 2.169, 17.393], [2.558, 0.802, 16.177], [2.117, 4.254, 19.976], [7.397, 0.314, 21.774], [5.644, 3.077, 23.546], [9.145, 3.074, 23.555], [2.144, 9.703, 22.063], [2.141, 8.33, 23.535], [0.394, 8.29, 21.582], [7.395, 7.036, 23.171], [0.394, 0.317, 21.777], [9.144, 4.446, 22.08], [7.404, 3.037, 21.593], [5.641, 8.331, 23.541], [10.051, 3.881, 17.677], [3.895, 8.291, 21.583], [8.939, 3.556, 15.373], [5.576, 4.077, 16.932], [2.107, 9.466, 19.945], [0.184, 1.355, 17.478], [7.541, 2.363, 19.628], [8.356, 1.03, 15.228], [7.399, 8.286, 21.585], [3.894, 5.563, 21.786], [3.908, 10.006, 18.181], [3.898, 0.317, 21.779], [5.644, 4.451, 22.077], [2.146, 3.076, 23.547], [9.342, 1.699, 19.568], [6.584, 8.792, 17.576], [7.389, 1.031, 17.872], [0.393, 7.038, 23.169], [6.958, 6.405, 19.037], [3.783, 8.39, 19.444], [9.143, 0.63, 23.593], [9.079, 6.048, 16.54], [7.396, 5.563, 21.785], [2.142, 4.45, 22.076], [3.896, 3.039, 21.59], [1.7, 7.671, 16.331], [7.214, 3.237, 12.527], [1.053, 3.444, 15.315], [5.481, 0.081, 15.862], [8.137, 0.7, 12.499], [5.604, 7.624, 16.436], [0.939, 8.923, 17.628], [5.558, 0.436, 17.565], [10.351, 4.884, 15.738], [6.221, 2.98, 15.32], [8.284, 9.644, 14.717], [7.225, 2.077, 14.054], [3.788, 4.584, 16.286], [9.448, 7.35, 13.455], [6.785, 8.131, 14.803], [2.509, 4.728, 13.252], [1.329, 5.838, 16.781], [2.234, 3.311, 17.848], [3.967, 7.97, 15.359], [4.31, 0.574, 14.325]]}, "structure_after_r2SCAN": {"cell_angstrom": [10.5, 10.5, 29.0], "elements": "O O O O O Si Si O Si Si Si Si O O O O O O Si O O O Si O Si Si O Si Si O O O O O O Si O O O O Si O O O O Si Si Si O O O Si Si Si O O O O O O O Si O O O Si O O Si Si O O Hf Hf O Hf Hf O Hf O O O O O Hf O O O O Hf O O Hf Hf Hf Hf Hf O Hf O O Hf Hf O O O O O O O O Hf O O Hf O Hf O O O O O Hf O O Hf O O O O O Hf O O O O Hf O Hf O O O Hf O Li O O O O Nb O Nb Nb O Li Nb O Li O O O O O Li", "tags": "11100010101011010011110001001100010111001110101101010011110111000111000021212112221112111112212111112221211122222222222121111112212221112112122211111111111111111111", "positions_angstrom": [[7.322, 0.387, 10.221], [0.987, 7.972, 9.622], [9.712, 9.153, 13.331], [3.056, 2.138, 5.52], [9.836, 2.84, 7.813], [6.588, 8.017, 8.77], [6.533, 7.789, 13.211], [6.633, 6.939, 7.566], [2.587, 8.217, 9.454], [5.746, 5.693, 7.078], [6.183, 3.767, 11.357], [9.728, 3.36, 6.258], [9.55, 9.763, 10.717], [3.482, 2.441, 13.852], [7.892, 8.933, 8.615], [2.526, 0.271, 11.135], [4.562, 0.267, 6.687], [6.863, 2.815, 7.753], [7.657, 6.408, 10.943], [2.307, 2.798, 11.547], [5.986, 1.173, 12.878], [6.612, 7.433, 10.259], [1.737, 2.535, 6.354], [1.404, 1.349, 7.43], [3.181, 6.99, 6.933], [0.272, 6.566, 10.033], [0.522, 5.616, 8.762], [4.098, 9.515, 7.554], [9.657, 10.34, 12.266], [3.692, 9.508, 13.163], [2.936, 9.624, 8.706], [5.341, 8.984, 8.443], [10.031, 4.957, 6.384], [0.37, 0.952, 12.352], [1.696, 6.51, 6.532], [1.448, 1.454, 11.243], [3.295, 8.299, 10.902], [2.286, 7.321, 13.473], [3.284, 7.019, 8.568], [5.412, 4.876, 8.439], [3.694, 9.756, 11.52], [0.622, 1.727, 9.886], [6.986, 4.997, 10.668], [1.871, 3.975, 7.122], [4.761, 4.021, 12.108], [6.883, 3.196, 6.158], [1.518, 5.998, 12.918], [3.318, 3.478, 12.624], [3.531, 8.483, 6.431], [0.14, 5.901, 13.817], [0.426, 2.668, 5.398], [3.751, 7.967, 13.728], [5.512, 3.273, 8.553], [0.095, 1.511, 8.385], [9.183, 6.602, 10.414], [7.643, 6.751, 12.555], [1.037, 6.078, 11.379], [1.873, 6.862, 18.995], [6.562, 4.777, 6.029], [5.113, -0.227, 11.055], [6.865, 9.193, 12.523], [8.559, 10.143, 9.463], [9.449, 0.382, 8.288], [4.343, 6.039, 6.353], [8.344, 2.953, 5.55], [6.619, 0.132, 11.718], [5.71, 2.842, 10.098], [5.016, 7.255, 12.966], [0.892, 5.282, 7.224], [4.426, 1.811, 6.311], [4.299, 2.592, 7.734], [5.72, 2.302, 5.463], [7.096, 1.703, 22.822], [0.304, 2.81, 18.929], [1.844, 0.559, 23.241], [0.174, 8.034, 19.121], [3.596, 1.71, 22.822], [5.395, 9.036, 19.657], [1.558, 0.037, 17.56], [1.84, 5.813, 23.249], [0.093, 2.963, 21.243], [8.844, 8.253, 23.191], [4.077, 6.956, 17.662], [8.896, 9.324, 19.564], [3.522, 2.568, 19.097], [5.348, 0.559, 23.245], [6.05, 5.612, 15.868], [4.384, 4.303, 18.515], [1.813, 1.403, 19.183], [8.782, 1.987, 16.666], [7.098, 3.6, 17.667], [0.091, 5.488, 21.435], [3.591, 6.963, 22.819], [2.474, 2.577, 15.616], [8.844, 9.621, 21.712], [2.576, 5.27, 17.798], [7.258, 8.245, 19.108], [8.701, 4.171, 19.659], [8.328, 5.306, 17.954], [9.07, 6.863, 18.977], [8.841, 5.811, 23.252], [0.093, 1.706, 22.822], [5.345, 9.624, 21.716], [5.308, 1.686, 19.454], [5.343, 5.815, 23.248], [4.301, 2.023, 17.088], [2.3, 0.632, 15.868], [1.837, 4.19, 19.636], [7.096, 0.238, 21.424], [5.343, 3.001, 23.196], [8.844, 2.998, 23.204], [1.843, 9.627, 21.713], [1.84, 8.254, 23.185], [0.092, 8.214, 21.232], [7.094, 6.96, 22.821], [0.092, 0.241, 21.426], [8.843, 4.37, 21.73], [7.103, 2.961, 21.243], [5.34, 8.255, 23.191], [9.822, 3.841, 17.341], [3.594, 8.215, 21.233], [8.712, 3.372, 15.047], [5.316, 3.858, 16.516], [1.788, 9.364, 19.581], [0.072, 1.338, 17.15], [7.234, 2.368, 19.271], [8.279, 0.853, 15.108], [7.098, 8.21, 21.235], [3.592, 5.487, 21.436], [3.635, 9.861, 17.824], [3.597, 0.241, 21.429], [5.343, 4.375, 21.727], [1.845, 3.0, 23.196], [9.044, 1.71, 19.015], [6.398, 8.9, 17.316], [7.068, 1.042, 17.561], [0.092, 6.962, 22.818], [6.682, 6.545, 18.156], [3.516, 8.291, 19.094], [8.842, 0.554, 23.242], [8.912, 5.992, 16.155], [7.095, 5.487, 21.435], [1.84, 4.374, 21.725], [3.595, 2.963, 21.24], [0.772, 7.568, 15.901], [7.343, 3.342, 12.41], [0.824, 3.335, 14.92], [5.326, 0.06, 15.475], [8.27, 0.726, 12.486], [5.641, 7.327, 16.366], [0.524, 8.832, 17.301], [5.326, 0.28, 17.177], [10.205, 4.773, 15.422], [6.091, 2.729, 15.051], [8.196, 9.574, 14.465], [7.407, 2.109, 13.882], [3.522, 4.45, 15.996], [9.452, 7.355, 13.158], [6.804, 7.958, 14.802], [2.536, 4.798, 13.135], [1.082, 5.728, 16.457], [1.973, 3.247, 17.532], [4.106, 7.895, 15.301], [4.433, 0.734, 13.935]]}, "run_times": ["melt and quench of 2 cells with the learned potential PET-MAD, 64 runs (164 atoms): 2,127 to 5,883 s each on 4 vCPUs (AMD EPYC, Intel Xeon).", "r²SCAN relaxation, 125 runs (164 atoms): 100 to 627 s each on 16 vCPUs (AMD EPYC, Intel Xeon).", "HSE06 single point, 4 runs (164 atoms): 667 to 823 s each on 16 vCPUs (AMD EPYC, Intel Xeon)."]}